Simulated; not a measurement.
{"formula": "Ba2RhPd3Bi4", "space_group": "P-4m2", "property": "optical response and colour of a metal", "method": {"name": "r²SCAN+rVV10", "program": "dft", "known_error": "In our tests on 21 metals, its reflectance near 633 nm missed the measured one by 4 percentage points in the median, but by 19 to 28 in copper, TiN and AuAl₂, and in an earlier test by 38 in VN."}, "notes": ["The spectrum is that of independent particles, without local fields or spin–orbit coupling. The free electrons' damping isn't calculated, but taken as 0.1 eV. The transitions between bands are smeared by 0.1 eV, and their lifetimes, which would smooth peaks and dips, are left out.", "A reflectance is a flat surface's at normal incidence, and the colour is that of its mirror reflection in daylight. They and ε are means over polarisations. The film is free-standing and has that mean ε, and the sunlight is AM1.5G. The sphere is far smaller than the wavelength, and a value for a range is a mean over photon energy.", "The lowest plasmon is taken as the first energy at which ε₁ rises through zero with an ε₂ under 2, or under 5 if that zero is sharp. The strongest peak of energy loss can lie far higher. Over 8 eV ε₁ often grazes zero, so the plasmon can be many eV wide, and another zero could have counted. Its energy hasn't been tested against measurement."], "structure": {"cell": {"a": 4.867, "c": 10.883}, "sites": [["Ba", "2g", 0, 0.5, 0.2429], ["Rh", "1a", 0, 0, 0], ["Pd", "1b", 0.5, 0.5, 0], ["Pd", "2g", 0, 0.5, 0.6282], ["Bi", "1c", 0.5, 0.5, 0.5], ["Bi", "1d", 0, 0, 0.5], ["Bi", "2g", 0, 0.5, 0.8823]], "relaxed_in": "r²SCAN+rVV10", "starting_structure": "a calculated one from the Alexandria database"}, "values": {"unscreened_plasma_energy_of_free_electrons_eV": 4.04, "least_unscreened_plasma_energy_over_polarisations_eV": 1.38, "polarisation_of_plasmon_and_onset": "across c", "lowest_plasmon_eV": 10.64, "interband_onset_eV": null, "reflectance_percent": {"450 nm": 37, "550 nm": 36, "633 nm": 50, "650 nm": 52}, "permittivity_at_633_nm": {"ε1": -2.8, "ε2": 8.6}, "interband_ε2": {"0.5 eV": 55, "0.75 eV": 35, "1 eV": 31, "1.25 eV": 19, "1.5 eV": 11, "2 eV": 8.1, "3 eV": 8.2, "5 eV": 8.1}, "plasmonic_quality_−ε1/ε2_at_633_nm": 0.33, "colour_CIELAB": {"L*": 69, "a*": 9, "b*": 4, "C*": 10}, "sunlight_absorbed_by_an_opaque_piece_percent": 44, "daylight_through_a_10_nm_film_percent": 47, "width_of_hyperbolic_range_eV": 0.0, "absorption_of_a_small_sphere_in_water_um2_per_um3": {"400 to 700 nm": 25, "700 to 1350 nm": 7.7}, "mean_interband_ε2_from_800_to_2500_nm": 28}, "ground_state": {"method": "r²SCAN+rVV10", "program": "dft", "energy_above_hull_meV_per_atom": 19, "magnetic_order": "none"}, "notes_on_the_results": {"notes": ["The free electrons' plasma energy is 4.04 eV (4.9 across c and 1.4 along c). The plasmon is given for light polarised across c, where the crystal conducts best. That polarisation's ε₁ first rises through zero at 2.22 eV, but with an ε₂ of 6.8 that is too damped to count as a plasmon. The lowest zero that is sharp, or has little loss, is the plasmon at 10.64 eV.", "For light polarised across c, the ε₂ of the transitions between bands is already over 1 at 0.3 eV, the lowest energy that is looked at, so no onset is given. A clear window, in which it stays under 1 just above the plasmon, is looked for only where the plasmon lies under 5 eV.", "At 633 nm, by axis, ε is −4.4 + 7.4i across c and 0.33 + 11i along c. Depending on the polarisation, it reflects 54% across c and 43% along c, a contrast of 10 points by the unrounded values.", "Between 0.5 and 5 eV, a small sphere of it in water absorbs with its most prominent peak at 2.09 eV, where its cross-section for each volume is 28 μm² per μm³ and ε is −2.1 + 6.6i for the polarisation that absorbs most. By 5 eV that cross-section has risen further, to 55. The sphere's plasmon needs ε₁ near −3.5 and a small ε₂.", "From 0.3 eV, the lowest energy that is looked at, to 1.00 eV, ε₁ is negative for one polarisation and positive for another, and that is the widest of several such stretches. But to count as hyperbolic it has to be larger in size than ε₂ in both, and no such range is 0.05 eV wide. Within that stretch it comes nearest at 0.37 eV, where ε is −164 + 112i across c and 35 + 52i along c."]}, "run_times": {"this_property": ["r²SCAN+rVV10 single point with independent-particle optics (10 atoms, 256 k-points, 128-point k-mesh for the optics, 180 bands, k·p interpolation between the k-points): 2.4 min on 4 vCPUs (AMD EPYC)."]}}